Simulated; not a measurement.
{"formula": "RuPS", "space_group": "P2_1/c", "property": "vacancy", "of": {"defect": "S vacancy", "charge": 0}, "method": {"name": "r²SCAN supercell, relaxed in a fixed cell", "program": "dft", "known_error": "In 25 pure metals the vacancy's energy was 0.3 eV from the measured one on average and up to 1.1 eV off, and five vacancies other than O's in compounds with a gap were 0.2 to 1.1 eV too low; no alloy or metallic compound was checked, and of magnetic compounds only two oxides, whose O vacancies were 0.3 and 0.9 eV too high."}, "notes": ["It is in a supercell of 72 atoms that repeats every 11.0 Å.", "In the compound the chemical potential of S is at most its element's, and wherever it is lower, the vacancy costs less by as much.", "Only the neutral defect was calculated, though in a crystal with a gap a charged one may cost less."], "caution": "Some of these results are doubtful; see the notes after them.", "structure": {"cell": {"a": 5.747, "b": 5.772, "c": 5.812, "beta": 110.7}, "sites": [["Ru", "4e", 0.226, 0.0023, 0.2073], ["P", "4e", 0.3489, 0.1216, 0.6278], ["S", "4e", 0.1646, 0.6211, 0.309]], "relaxed_in": "r²SCAN", "starting_structure": "a calculated one from the Materials Project"}, "values": {"formation_energy_with_its_atom_put_in_its_element_eV": 3.92, "element_as": "orthorhombic S₈ (space group Fddd)", "change_of_net_moment_muB": 0.0}, "ground_state": {"method": "r²SCAN", "program": "dft", "energy_above_hull_meV_per_atom": 92, "magnetic_order": "none"}, "notes_on_the_results": {"notes": ["With no atom moved, it would take 4.68 eV in a run without spin, and perhaps far less with spin.", "Relaxing moves the nearest atoms: 1 P by 0.23 Å outwards; 3 Ru by 0.14 Å outwards on average.", "The crystal's gap in r²SCAN is 0.69 eV, and the vacancy leaves no level deep in it, and no free electrons or holes. Its filled levels lie up to about 0.2 eV above the valence band, so any electrons that it frees lie there or lower.", "A learned potential (PET-OMat) gave DFT its first guess, and found no other low minimum by pushing the atoms around this vacancy.", "The remaining notes are on the crystal's structure and ground state.", "The crystal lies 92 meV per atom above another structure of this formula, one from our own calculations in space group P2_1/c too but with its atoms arranged differently.", "At its size, the gap in r²SCAN is typically 20 to 40% too narrow, by our tests, and can be under half the real one."]}, "run_times": {"this_property": ["The learned potential PET-OMat, relaxations of a supercell with a vacancy (71 atoms, 1 defect position): 44 s on 16 vCPUs (AMD EPYC).", "r²SCAN relaxation in a fixed cell, 2 runs (12 k-points): 33 s (72 atoms, 5 steps) and 52 s (71 atoms, 6 steps) on 16 vCPUs (Intel Xeon).", "r²SCAN single point, 5 runs: from 8 s (12 atoms, 288 k-points) to 89 s (71 atoms, 48 k-points) on 16 vCPUs (Intel Xeon), summing to 5.1 min.", "r²SCAN single point (12 atoms, 72 k-points): 10 s on 4 vCPUs (Intel Xeon).", "Together these used 1.9 vCPU-hours.", "Its runs, timed or not, include those on the perfect crystal, but not any shared ones behind its element's energy."]}}